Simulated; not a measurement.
{"material": "amorphous Ta₆₇Zn₂₇Si₆ oxide", "family": "optical oxide films and glasses", "design": {"base": "Ta", "second": "Si", "second_percent": 6, "third": "Zn", "third_percent": 27, "fourth": null, "fourth_percent": 0}, "nominal_atomic_percent": {"O": 67.37, "Si": 1.96, "Ta": 21.86, "Zn": 8.81}, "method": "One cell of this glass, which learned potentials quenched from the melt and DFT then relaxed. One cell's values scatter about the glass's. Springs kept the hot anions from pairing. So fast a quench leaves more disorder than a real glass has, and the composition may really crystallise or unmix. VASP then calculated the cells in r²SCAN+rVV10 at one k-point, without spin. A cell counts as relaxed if no force is over 0.15 eV/Å. A learned potential proposes how the ions follow a strain or a field, and directions in which it slides are pinned. That can leave one cell's modulus a fifth too high. The moduli are Voigt's averages, an upper bound. Neighbours are counted within 1.32 times the cation's usual distance to its three nearest anions, and their means are over the cations. The mean bond length averages each kind of bond's median. The formation energy is from the elements' crystals and molecules, whose runs had their own cutoff and k-meshes, with no correction. The electrons' responses are plain r²SCAN's. The spectrum is of independent electrons on a finer mesh, with the empty bands raised by HSE06's shift. Tauc's line is fitted where α is 30,000 to 200,000 per cm, and no gap is given where it ends well below the cells' lowest transitions. The index is at 633 nm, from ε∞ in a finite field, with that spectrum's dispersion.", "check_against_measurements": {"summary": "Against measurements on dense films and bulk glasses of oxides and oxynitrides, this method's mean error, and its root-mean-square error in a change, were: density 1% low and 5% (45 cases); Young's modulus 18% low and 21% (29 cases); index 1% high and 3% (34 cases); dielectric constant κ 3% low and 37% (76 cases); Tauc gap 13% low and 23% (31 cases, and 1 with no value). Over amorphous materials of all sorts, they were 1% high and 2% for 50 bond lengths, and 1% high and 13% for 53 coordination numbers. No formation energy or thermal conductivity was compared.", "properties": {"density": {"bar": "met", "least_change_taken_as_resolved": "12%"}, "Young's modulus": {"bar": "missed, with an error in a change of 21% (23% among films), against a bar of 11% and 64% for predicting no change", "least_change_taken_as_resolved": "26%"}, "refractive index": {"bar": "missed, with an error in a change of 4.1% among films, against a bar of 3.5% and 19% for predicting no change", "least_change_taken_as_resolved": "7%"}, "dielectric constant κ": {"bar": "missed, with an error in a change of 37% (45% among films), against a bar of 15% and 90% for predicting no change", "least_change_taken_as_resolved": "57%"}, "Tauc gap": {"bar": "missed, with an error in a change of 23%, against a bar of 9% and 39% for predicting no change", "least_change_taken_as_resolved": "26%"}, "mean bond length": {"bar": "missed, with an error in a change of 2.7% among films, against a bar of 2% and 22% for predicting no change", "least_change_taken_as_resolved": "4%"}, "mean coordination number": {"bar": "missed, with an error in a change of 13% (15% among films), against a bar of 10% and 69% for predicting no change", "least_change_taken_as_resolved": "17%"}}}, "atoms_in_the_cell": {"O": 68, "Si": 2, "Ta": 22, "Zn": 9}, "density_g_per_cm3": 7.182, "youngs_modulus_gpa": 96.68, "mean_coordination": 5.364, "mean_bond_length_angstrom": 1.967, "formation_energy_ev_per_atom": -2.771, "static_dielectric_constant": 17.558, "refractive_index": 2.067, "tauc_gap_ev": 4.704, "bulk_modulus_gpa": 62.074, "shear_modulus_gpa": 38.971, "electronic_dielectric_constant": 4.108, "hse06_gap_between_levels_at_gamma_ev": 4.573, "failures": [], "structure_from_the_learned_potential": {"cubic_cell_side_angstrom": 11.01, "positions_angstrom": {"O": [[2.784, 10.882, 7.657], [6.145, 8.258, 3.555], [4.95, 1.782, 1.535], [5.29, 0.758, 7.945], [0.066, 7.592, 2.857], [8.344, 6.882, 2.67], [4.98, 6.77, 2.144], [1.677, 1.64, 5.143], [3.602, 7.931, 0.362], [0.417, 1.086, 10.458], [3.16, 1.424, 10.066], [2.642, 5.784, 10.235], [3.854, 6.064, 5.725], [1.707, 2.587, 8.091], [8.044, 1.488, 8.117], [7.301, 0.035, 4.996], [9.814, 0.995, 3.031], [8.725, 2.19, 5.159], [3.586, 10.346, 0.9], [9.651, 9.858, 5.845], [1.812, 9.948, 9.931], [6.42, 3.71, 9.456], [6.1, 9.038, 0.757], [10.844, 3.437, 6.184], [3.426, 8.171, 7.382], [5.222, 4.532, 3.808], [7.698, 9.995, 7.546], [6.795, 0.766, 10.685], [6.173, 2.163, 3.861], [2.682, 8.663, 2.484], [8.557, 4.791, 6.969], [3.936, 3.957, 8.993], [0.691, 10.211, 1.504], [7.873, 4.612, 4.071], [6.743, 4.923, 1.787], [4.701, 10.257, 3.214], [10.335, 2.876, 1.206], [1.866, 5.168, 7.293], [10.327, 5.394, 4.516], [7.6, 2.474, 1.922], [2.307, 5.871, 2.101], [9.176, 0.5, 0.562], [1.802, 1.571, 1.837], [1.73, 4.34, 4.392], [3.693, 3.418, 6.201], [9.125, 3.461, 9.995], [7.332, 10.776, 2.556], [0.469, 7.754, 0.1], [5.365, 9.554, 9.032], [0.852, 7.764, 7.446], [1.212, 3.585, 10.69], [4.419, 10.685, 5.65], [9.807, 8.577, 8.374], [1.571, 7.043, 4.778], [6.432, 6.2, 5.272], [1.347, 9.675, 5.443], [5.746, 8.814, 6.264], [7.302, 7.528, 8.625], [0.168, 0.1, 7.827], [7.917, 9.711, 9.878], [10.779, 5.334, 1.79], [9.342, 6.096, 10.976], [5.245, 6.039, 10.303], [6.251, 3.324, 6.592], [0.171, 5.296, 9.309], [4.31, 4.154, 1.237], [9.039, 8.874, 1.079], [5.444, 5.569, 7.689]], "Si": [[5.346, 4.863, 9.17], [8.238, 8.823, 8.552]], "Ta": [[5.907, 9.84, 4.632], [2.354, 6.819, 6.477], [1.961, 4.376, 9.175], [3.358, 1.155, 0.884], [3.691, 5.866, 0.856], [1.819, 9.029, 0.541], [5.218, 4.609, 5.781], [0.834, 5.732, 3.432], [1.544, 0.778, 9.07], [9.79, 7.173, 1.468], [7.775, 10.226, 0.81], [7.898, 1.39, 3.557], [4.34, 9.806, 7.467], [9.165, 4.13, 5.399], [6.745, 6.112, 3.322], [10.422, 4.397, 10.968], [10.879, 1.086, 1.465], [0.06, 9.505, 6.882], [4.606, 8.736, 2.025], [5.824, 3.348, 2.339], [6.855, 0.252, 8.858], [1.673, 3.24, 5.968]], "Zn": [[7.92, 3.543, 8.275], [10.981, 7.212, 9.218], [2.602, 0.133, 5.503], [5.741, 7.91, 10.07], [6.444, 7.107, 6.966], [8.671, 0.523, 6.414], [8.139, 2.26, 0.073], [4.72, 2.55, 7.725], [1.26, 8.848, 3.738]]}}, "structure_relaxed_by_dft": {"cubic_cell_side_angstrom": 10.972, "positions_angstrom": {"O": [[2.754, 10.827, 7.588], [6.073, 8.226, 3.538], [4.953, 1.718, 1.571], [5.263, 0.739, 7.921], [0.031, 7.576, 2.845], [8.291, 6.818, 2.645], [4.961, 6.719, 2.119], [1.681, 1.642, 5.073], [3.58, 7.887, 0.343], [0.439, 1.033, 10.456], [3.162, 1.403, 9.988], [2.661, 5.755, 10.167], [3.905, 6.016, 5.776], [1.736, 2.564, 8.036], [8.041, 1.492, 8.085], [7.332, 0.07, 5.028], [9.785, 0.975, 3.08], [8.712, 2.206, 5.178], [3.529, 10.313, 0.888], [9.613, 9.74, 5.803], [1.794, 9.89, 9.876], [6.48, 3.7, 9.563], [6.039, 9.039, 0.752], [10.809, 3.439, 6.18], [3.407, 8.141, 7.33], [5.161, 4.534, 3.821], [7.707, 9.958, 7.539], [6.768, 0.801, 10.655], [6.139, 2.152, 3.912], [2.677, 8.577, 2.475], [8.53, 4.846, 6.955], [3.976, 3.916, 8.978], [0.735, 10.122, 1.621], [7.81, 4.532, 4.056], [6.688, 4.858, 1.77], [4.654, 10.25, 3.195], [10.338, 2.869, 1.259], [1.869, 5.129, 7.243], [10.285, 5.407, 4.498], [7.536, 2.446, 1.909], [2.283, 5.822, 2.058], [9.187, 0.434, 0.641], [1.811, 1.568, 1.839], [1.718, 4.354, 4.374], [3.703, 3.395, 6.152], [9.09, 3.417, 9.984], [7.261, 10.71, 2.636], [0.443, 7.722, 0.102], [5.363, 9.511, 8.983], [0.833, 7.696, 7.363], [1.217, 3.537, 10.632], [4.449, 10.708, 5.618], [9.824, 8.589, 8.402], [1.639, 7.051, 4.702], [6.445, 6.186, 5.255], [1.326, 9.655, 5.353], [5.754, 8.815, 6.212], [7.319, 7.498, 8.621], [0.138, 0.127, 7.756], [7.877, 9.708, 9.872], [10.725, 5.325, 1.773], [9.285, 6.058, 10.902], [5.259, 6.008, 10.307], [6.245, 3.28, 6.679], [0.184, 5.251, 9.27], [4.258, 4.071, 1.213], [8.916, 8.815, 1.078], [5.535, 5.52, 7.711]], "Si": [[5.369, 4.824, 9.186], [8.248, 8.803, 8.566]], "Ta": [[5.92, 9.865, 4.571], [2.352, 6.791, 6.414], [1.966, 4.339, 9.12], [3.348, 1.173, 0.862], [3.688, 5.814, 0.84], [1.837, 8.966, 0.536], [5.257, 4.588, 5.794], [0.841, 5.765, 3.404], [1.535, 0.742, 9.017], [9.741, 7.153, 1.413], [7.728, 10.264, 0.831], [7.896, 1.4, 3.575], [4.354, 9.767, 7.406], [9.148, 4.151, 5.391], [6.7, 6.082, 3.294], [10.386, 4.35, 10.939], [10.84, 1.087, 1.485], [0.08, 9.461, 6.826], [4.586, 8.702, 2.035], [5.76, 3.303, 2.393], [6.846, 0.253, 8.826], [1.679, 3.234, 5.927]], "Zn": [[7.878, 3.501, 8.16], [10.937, 7.152, 9.159], [2.614, 0.126, 5.437], [5.738, 7.889, 10.052], [6.469, 7.106, 6.944], [8.718, 0.517, 6.415], [7.601, 2.664, 10.94], [4.61, 2.483, 7.671], [1.119, 9.034, 3.549]]}}, "run_times": ["melt and quench on the learned potential PET-MAD-S 1.6 (with VASP's single points, to correct its pressure), 6 runs (99 to 101 atoms): 7,165 to 11,946 s each on 4 vCPUs (AMD EPYC).", "r²SCAN+rVV10 relaxation in VASP, 6 runs (99 to 101 atoms): 848 to 3,484 s each on 16 vCPUs (AMD EPYC, Intel Xeon).", "r²SCAN response to a field in VASP, 4 runs (101 atoms): 1,487 to 3,888 s each on 16 vCPUs (AMD EPYC, Intel Xeon).", "r²SCAN+rVV10 force constants in VASP, 4 runs (101 atoms): 1,377 to 2,824 s each on 16 vCPUs (AMD EPYC, Intel Xeon).", "r²SCAN+rVV10 elastic constants in VASP, 6 runs (99 to 101 atoms): 2,060 to 3,303 s each on 16 vCPUs (AMD EPYC, Intel Xeon).", "HSE06 levels in VASP, 4 runs (101 atoms): 309 to 729 s each on 16 vCPUs (AMD EPYC, Intel Xeon).", "r²SCAN optical spectrum in VASP, 4 runs (101 atoms): 667 to 1,060 s each on 16 vCPUs (AMD EPYC, Intel Xeon)."]}